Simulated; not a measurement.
{"formula": "Sr2Ca3Sb3", "space_group": "P6_3/mcm", "property": "magnetic moments under pressure", "method": {"name": "r²SCAN+rVV10, from cells of slightly less and more volume with the shape and atoms relaxed, at 0 K", "program": "dft", "known_error": "In our tests of r²SCAN on three strongly magnetic metals, the net moment's fall with pressure was within 12% of the measured one in two of them, but three times too small in YFe₂, and in 29 crystals whose d ln m/d ln V was 1 or more, another meta-GGA found no magnetic order in half, and typically differed by a factor of two in the rest."}, "notes": ["The values leave out spin–orbit coupling."], "caution": "Some of these results are doubtful; see the notes after them.", "structure": {"cell": {"a": 9.183, "c": 7.298}, "sites": [["Sr", "4d", "1/3", "2/3", 0], ["Ca", "6g", 0.2512, 0, 0.25], ["Sb", "6g", 0.6153, 0, 0.25]], "relaxed_in": "r²SCAN+rVV10", "starting_structure": "a calculated one, made by putting other elements into a structure from the Materials Project or the Crystallography Open Database and relaxing it with the learned potential PET-OMat"}, "values": {"log_moment_slope_with_log_volume": -0.1, "hydrostatic_bulk_modulus_GPa": 33.0}, "ground_state": {"method": "r²SCAN+rVV10", "program": "dft", "energy_above_hull_meV_per_atom": 27, "magnetic_order": "ferromagnetic", "kind_of_order_is_decided_in_this_method": false}, "notes_on_the_results": {"notes": ["With 2% less and more volume (steps of 0.02 in ln V), and the shape and atoms relaxed, in the same magnetic order, the pressure changes by +0.69 and −0.63 GPa, which is a bulk modulus of 33.0 GPa. Each 1% of volume changes a by 0.17% and c by 0.67%.", "The integral of the spin density's size, which is 0.12 μB per atom, changes by +0.21% when squeezed and by −0.18% when stretched, so d ln m/d ln V is −0.10. The net moment changes by +0.004 and −0.004 μB per formula unit.", "Its elastic constants didn't settle whether the structure is mechanically stable, and these results are for it with its symmetry kept.", "The remaining notes are on the crystal's structure and ground state.", "The magnetic order is undecided, since a rougher run with opposed spins, which are slight within the atomic spheres, ended near or below parallel spins and wasn't followed up. DFT often gives a metal weak moments that the real one lacks, so this one's may not be real."]}, "run_times": {"this_property": ["r²SCAN+rVV10 relaxation in a fixed cell, 5 runs (16 atoms, 252 k-points, spin-polarised): from 28 s (1 step) to 2.3 min (2 steps) on 16 vCPUs, summing to 6.2 min."]}}